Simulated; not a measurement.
{"subject": "A step of wet etching: the Si–Br bond of Si(SiH₃)₃–Br, attacked in water by OH⁻, with 4 further water molecules", "context": "The cluster is a free molecule that stands for one site of silicon after a halogen's etch, with no lattice to hold it. The etchant is met in TMAH, KOH and ammonia baths. Clusters and etchants are crossed systematically, so this needn't be a workable etch, and one step's rate isn't a film's etch rate.", "cluster_smiles": "[SiH3][Si:1]([SiH3])([SiH3])[Br:2]", "etchant_smiles": "[OH-:3]", "numbered_atoms": "1 is the centre, 2 leaves it, and 3 or an atom like it attacks. Protons on N, O, S and halogens are free to move, so the names are of the starting forms.", "total_charge": -1, "method": {"search": "A learned potential (OrbMol-v2), with a correction for the solvent that we fitted to DFT, searched at random for the complexes, intermediates and saddles, with protons passing directly or by way of the other molecules. It kept only paths on which the named etchant breaks the named bond, though a water may bind the centre too, and which leave the cluster's other bonds whole. So an attack by another of the molecules, on another bond or on a capping group may be faster. Most of that search ran on a quicker network that we taught to copy the potential, which then refined the lowest. All structures are closed shells, so no path by way of radicals, or of the solid's own electrons and holes, was searched.", "structures_and_vibrations": "B3LYP-D4 in PySCF, in a C-PCM continuum of water with SMD's radii (but at least 2 Å for metals), then converged the lowest candidates, followed each saddle downhill to both its ends by relaxations in short steps, and gave the vibrations, by differences of its forces. Its basis is def2-SVP on H to F, and def2-TZVP on heavier atoms without the main groups' f functions, with diffuse functions on N, chalcogens and halogens. Every structure, vibration and energy here is from DFT or beyond. ", "energies": "Final energies are single points by PySCF, in the def2-TZVPD basis with density fitting, in SMD's continuum of water at 25 °C, with SMD18's radii for Br and I and at least 2 Å for each metal. Elements past Kr have def2's scalar-relativistic core potentials, and there is no other relativity, no spin–orbit coupling and no counterpoise correction. The second continuum is C-PCM, with 1.2 times the van der Waals radii (1.32 Å for H, and at least 2.4 Å for metals) and no surface tensions. The values in a vacuum are on the same structures. There most ions with two or more negative charges don't bind their last electrons, which only the basis holds in. CCSD(T) is a composite estimate of its basis limit in a vacuum, with ωB97M-V's solvation energy added: Hartree–Fock in quadruple zeta, MP2's correlation extrapolated from triple and quadruple zeta (both by PySCF), and Psi4's DLPNO-CCSD(T) less its local MP2 in triple zeta, with its normal cut-offs, but for a tight one on pairs and looser ones on triples. The bases are jun-cc-pV(n+d)Z for H, B to F and Al to Cl, cc-pwCVnZ for the d block, and aug-cc-pwCVnZ less its highest diffuse shell for the heavier p block, with core potentials from Cu on. The d block's outer cores and the heavier p block's d shells are correlated, and other cores are frozen. On 14 small reactions of ours, the local approximation was 0.014 eV (0.6% of their mean size) from canonical CCSD(T) on average, and at most 0.04 eV (3%), and bound every complex a little too weakly.", "charges_and_bond_orders": "Charges, Wiberg's bond orders (both in intrinsic atomic orbitals) and frontier levels are ωB97M-V's in SMD. Atoms are numbered by their lines in that point's own structure, and angles are in degrees.", "free_energies": "A free energy adds to each method's energy the zero-point and thermal terms of a rigid rotor and harmonic oscillator, with Grimme's free-rotor entropy for soft modes, at 1 mol/L. Each state is the lowest arrangement that was found for it, with no symmetry number or entropy of conformers, so values are for one bond. Changes of conformer and of hydrogen bonds, the moves of protons away from an intermediate's centre or within the reactants' and products' complexes, and a metal's uptake of water are all taken to be fast.", "barriers_and_rates": "The barrier is the largest rise in free energy along the path, from the separate reactants, their complex, or any intermediate that is reached before that rise's top. B3LYP-D4, with estimated thermal terms, judges which minima off the path are so reached. But where such a minimum seemed deep enough to raise the barrier, and its way in lay within about 30 kJ/mol of that top, ωB97M-V at 25 °C settles it for all methods. Every method's barrier is along the path that is lowest by ωB97M-V, which needn't be its own lowest. Rates are Eyring's, with no tunnelling or recrossing. The continuum is that of pure water at 25 °C at every temperature, which is a rough stand-in for a hot or concentrated bath, and its own entropy is counted in the energy. Bringing molecules together costs a gas's entropy here, so a barrier from the separate reactants probably grows too fast with temperature, by roughly 15 kJ/mol in 100 K, and these rates give no reliable activation energy."}, "known_errors": "These calculations missed their check against measurements, in every method. On 31 measured rates of molecules in water, ωB97M-V's barriers are 13 kJ/mol (17%) off on average, which is over a hundredfold in rate. It orders 49 of 53 clearly different pairs of molecules' rates rightly, but its differences are about as far off as the measured ones are large. Against 19 etch rates of Si, Ge and their compounds, each taken as one site's barrier, it's 27 kJ/mol (30%) off, and orders only 16 of 21 clear pairs rightly, so it doesn't predict selectivities. Its 22 activation energies are 30 kJ/mol (51%) too low on average. No molecule tested an oxidation, fluoride's attack on Si, or any bond of Si or Ge but Si–O, and nothing tested HfO₂, ZrO₂, a low-k film or any III–V compound but AlN. Water's own path also runs in such a bath, so a barrier above water's doesn't mean that this etchant slows the step. In our own tests, three new searches in place of the one, with an earlier and less thorough way of following them up, moved 102 barriers by 4 kJ/mol (6%) on average, 13 of them by over 10, and by at most 26. Converging and vibrating the structures again in a triple-zeta basis on every atom moved 21 smaller cases' barriers by 1.2 kJ/mol (1.4%) on average, and by at most 4. The forces leave out the grid's response. Adding it, on a finer grid, moved 34 structures' free energies by 0.3 kJ/mol on average (0.4% of a typical barrier), and by at most 3.", "separate_reactants": {"about": "The zero of every level is the cluster alone at 1 mol/L, and the etchant together with its waters at 1 mol/L, each in the continuum. The etchant's waters are arranged as in a further search, for forms with fewer hydrogen bonds, whose softer vibrations lower the free energy. ", "cluster": {"centre": "Si2", "centre's_charge": 0.14, "centre's_neighbours": [{"atoms": "Si2–Br5", "group": "Br, which leaves", "length_ang": 2.303, "bond_order": 0.86, "charge": -0.32, "hydrogen_bonds_accepted": 0}, {"atoms": "Si2–Si1", "group": "SiH₃", "length_ang": 2.346, "bond_order": 0.97, "charge": 0.42, "angle_from_the_leaving_atom": 106}, {"atoms": "Si2–Si3", "group": "SiH₃", "length_ang": 2.346, "bond_order": 0.97, "charge": 0.42, "angle_from_the_leaving_atom": 106}, {"atoms": "Si2–Si4", "group": "SiH₃", "length_ang": 2.346, "bond_order": 0.97, "charge": 0.42, "angle_from_the_leaving_atom": 106}], "highest_filled_eV": -9.547, "lowest_empty_eV": 0.407}, "etchant_with_its_waters": {"molecules": "OH⁻ + 4 H₂O", "highest_filled_eV": -9.997}}, "mechanism": "direct: no adduct of the new group was found to lie on the path", "lowest_path_found": [{"point": "the reactants' complex", "molecules": "Si₄H₉Br + OH⁻ + 4 H₂O", "free_energy_at_25_C_kJ_per_mol": {"ωB97M-V": 33.9, "PBE0-D3(BJ)": 37.0, "r²SCAN-D4": 36.3, "LC-ωPBE-D3(BJ)": 37.9, "ωB97M-V in C-PCM": 31.4}, "energy_without_thermal_terms_by_ωB97M-V_kJ_per_mol": -29.1, "centre": "Si2", "centre's_charge": 0.17, "centre's_neighbours": [{"atoms": "Si2–Br5", "group": "Br, which leaves", "length_ang": 2.363, "bond_order": 0.76, "charge": -0.4, "hydrogen_bonds_accepted": 0}, {"atoms": "Si2–Si1", "group": "SiH₃", "length_ang": 2.344, "bond_order": 0.97, "charge": 0.43, "angle_from_the_leaving_atom": 104}, {"atoms": "Si2–Si3", "group": "SiH₃", "length_ang": 2.344, "bond_order": 0.98, "charge": 0.42, "angle_from_the_leaving_atom": 98}, {"atoms": "Si2–Si4", "group": "SiH₃", "length_ang": 2.346, "bond_order": 0.97, "charge": 0.44, "angle_from_the_leaving_atom": 103}], "imaginary_modes_counted_as_real_per_cm": ["14i"]}, {"point": "held point 1", "what": "No lower saddle was found for this part, in which Si2–O9 forms, Si2–Br5 breaks and H26 moves from O9 to O8. In its place this is the structure relaxed with Si2–O9 held apart, from which DFT falls to the bonded side when it's let go.", "force_left_on_that_bond_eV_per_ang": 0.13, "free_energy_at_25_C_kJ_per_mol": {"ωB97M-V": 36.9, "PBE0-D3(BJ)": 39.3, "r²SCAN-D4": 37.2, "LC-ωPBE-D3(BJ)": 40.7, "ωB97M-V in C-PCM": 33.5}, "energy_without_thermal_terms_by_ωB97M-V_kJ_per_mol": -26.2, "centre": "Si2", "centre's_charge": 0.14, "centre's_neighbours": [{"atoms": "Si2–Br5", "group": "Br, which leaves", "length_ang": 2.322, "bond_order": 0.83, "charge": -0.34, "hydrogen_bonds_accepted": 0}, {"atoms": "Si2–Si1", "group": "SiH₃", "length_ang": 2.354, "bond_order": 0.97, "charge": 0.43, "angle_from_the_leaving_atom": 106}, {"atoms": "Si2–Si3", "group": "SiH₃", "length_ang": 2.345, "bond_order": 0.98, "charge": 0.42, "angle_from_the_leaving_atom": 103}, {"atoms": "Si2–Si4", "group": "SiH₃", "length_ang": 2.345, "bond_order": 0.98, "charge": 0.42, "angle_from_the_leaving_atom": 102}, {"atoms": "Si2–O9", "group": "OH₂", "length_ang": 3.366, "bond_order": 0, "charge": -0.81, "hydrogen_bonds_accepted": 1, "angle_from_the_leaving_atom": 171}]}, {"point": "the products' complex", "molecules": "Si₄H₁₀O + Br⁻ + 4 H₂O", "free_energy_at_25_C_kJ_per_mol": {"ωB97M-V": -82.0, "PBE0-D3(BJ)": -79.8, "r²SCAN-D4": -80.2, "LC-ωPBE-D3(BJ)": -73.9, "ωB97M-V in C-PCM": -94.7}, "energy_without_thermal_terms_by_ωB97M-V_kJ_per_mol": -155.3, "centre": "Si2", "centre's_charge": 0.51, "centre's_neighbours": [{"atoms": "Si2–Br5", "group": "Br, which leaves", "length_ang": 5.539, "bond_order": 0, "charge": -0.79, "hydrogen_bonds_accepted": 3}, {"atoms": "Si2–Si1", "group": "SiH₃", "length_ang": 2.355, "bond_order": 0.95, "charge": 0.36}, {"atoms": "Si2–Si3", "group": "SiH₃", "length_ang": 2.356, "bond_order": 0.95, "charge": 0.34}, {"atoms": "Si2–Si4", "group": "SiH₃", "length_ang": 2.348, "bond_order": 0.97, "charge": 0.38}, {"atoms": "Si2–O6", "group": "OH", "length_ang": 1.67, "bond_order": 0.75, "charge": -0.9, "hydrogen_bonds_accepted": 1}]}], "barrier": {"at_25_C_kJ_per_mol": {"ωB97M-V": 36.9, "PBE0-D3(BJ)": 39.3, "r²SCAN-D4": 37.2, "LC-ωPBE-D3(BJ)": 40.7, "ωB97M-V in C-PCM": 33.5}, "range_over_the_methods_kJ_per_mol": 7.2, "that_range_as_percent_of_ωB97M-V's_barrier": 19, "by_ωB97M-V_it_runs": "from the separate reactants to held point 1", "its_parts_by_ωB97M-V_kJ_per_mol": {"energy_in_a_vacuum": -74.9, "the_continuum": 48.8, "zero_point_energy": 6.6, "thermal_enthalpy": -1.8, "minus_T_times_entropy": 58.3}, "the_same_rise_by_the_structures'_B3LYP-D4_kJ_per_mol": 39.6}, "rates": [{"celsius": 25, "barrier_by_ωB97M-V_kJ_per_mol": 36.9, "log10_of_the_rate_per_second_with_1_mol_per_L_of_etchant": {"ωB97M-V": 6.3, "PBE0-D3(BJ)": 5.9, "r²SCAN-D4": 6.3, "LC-ωPBE-D3(BJ)": 5.7, "ωB97M-V in C-PCM": 6.9}, "log10_of_the_dilute_rate_constant_from_the_separate_reactants_by_ωB97M-V_L_per_mol_s": 6.3}, {"celsius": 80, "barrier_by_ωB97M-V_kJ_per_mol": 47.5, "log10_of_the_rate_per_second_with_1_mol_per_L_of_etchant": {"ωB97M-V": 5.8, "PBE0-D3(BJ)": 5.5, "r²SCAN-D4": 5.8, "LC-ωPBE-D3(BJ)": 5.3, "ωB97M-V in C-PCM": 6.4}}], "another_path": {"mechanism": "associative: the centre takes a new group, and the bond breaks afterwards", "points": ["the reactants' complex", {"point": "held point 2", "what": "No lower saddle was found for this part, in which Si2–O7 forms. In its place this is the structure relaxed with Si2–O7 held apart, from which DFT falls to the bonded side when it's let go.", "force_left_on_that_bond_eV_per_ang": 0.14, "free_energy_at_25_C_kJ_per_mol": {"ωB97M-V": 37.8, "PBE0-D3(BJ)": 38.8, "r²SCAN-D4": 37.8, "LC-ωPBE-D3(BJ)": 40.9, "ωB97M-V in C-PCM": 35.2}, "energy_without_thermal_terms_by_ωB97M-V_kJ_per_mol": -24.8, "centre": "Si2", "centre's_charge": 0.14, "centre's_neighbours": [{"atoms": "Si2–Br5", "group": "Br, which leaves", "length_ang": 2.317, "bond_order": 0.84, "charge": -0.34, "hydrogen_bonds_accepted": 0}, {"atoms": "Si2–Si1", "group": "SiH₃", "length_ang": 2.352, "bond_order": 0.97, "charge": 0.42, "angle_from_the_leaving_atom": 106}, {"atoms": "Si2–Si3", "group": "SiH₃", "length_ang": 2.353, "bond_order": 0.97, "charge": 0.44, "angle_from_the_leaving_atom": 106}, {"atoms": "Si2–Si4", "group": "SiH₃", "length_ang": 2.344, "bond_order": 0.98, "charge": 0.42, "angle_from_the_leaving_atom": 104}, {"atoms": "Si2–O7", "group": "OH₂", "length_ang": 3.365, "bond_order": 0, "charge": -0.84, "hydrogen_bonds_accepted": 0, "angle_from_the_leaving_atom": 171}]}, {"point": "intermediate 1", "what": "an adduct", "molecules": "Si₄H₁₁OBr + OH⁻ + 3 H₂O", "free_energy_at_25_C_kJ_per_mol": {"ωB97M-V": 3.6, "PBE0-D3(BJ)": 0.7, "r²SCAN-D4": -1.8, "LC-ωPBE-D3(BJ)": 5.6, "ωB97M-V in C-PCM": -13.1}, "energy_without_thermal_terms_by_ωB97M-V_kJ_per_mol": -61.9, "centre": "Si2", "centre's_charge": 0.36, "centre's_neighbours": [{"atoms": "Si2–Br5", "group": "Br, which leaves", "length_ang": 2.942, "bond_order": 0.22, "charge": -0.71, "hydrogen_bonds_accepted": 0}, {"atoms": "Si2–Si1", "group": "SiH₃", "length_ang": 2.339, "bond_order": 0.98, "charge": 0.41, "angle_from_the_leaving_atom": 79}, {"atoms": "Si2–Si3", "group": "SiH₃", "length_ang": 2.342, "bond_order": 0.97, "charge": 0.4, "angle_from_the_leaving_atom": 79}, {"atoms": "Si2–Si4", "group": "SiH₃", "length_ang": 2.339, "bond_order": 0.98, "charge": 0.41, "angle_from_the_leaving_atom": 79}, {"atoms": "Si2–O8", "group": "OH₂", "length_ang": 1.805, "bond_order": 0.52, "charge": -0.75, "hydrogen_bonds_accepted": 0, "angle_from_the_leaving_atom": 178}], "imaginary_modes_counted_as_real_per_cm": ["9i"]}, {"point": "saddle 1", "what": "Between the two ends of its descents, Si2–Br5 breaks, H20 moves from O6 to O7 and H26 moves from O9 to O6.", "unstable_mode_per_cm": "73i", "that_mode_mostly_changes": ["O6–H26", "O7–H20"], "free_energy_at_25_C_kJ_per_mol": {"ωB97M-V": 5.5, "PBE0-D3(BJ)": 2.4, "r²SCAN-D4": -0.1, "LC-ωPBE-D3(BJ)": 7.5, "ωB97M-V in C-PCM": -11.3}, "energy_without_thermal_terms_by_ωB97M-V_kJ_per_mol": -61.5, "centre": "Si2", "centre's_charge": 0.37, "centre's_neighbours": [{"atoms": "Si2–Br5", "group": "Br, which leaves", "length_ang": 2.953, "bond_order": 0.22, "charge": -0.71, "hydrogen_bonds_accepted": 0}, {"atoms": "Si2–Si1", "group": "SiH₃", "length_ang": 2.339, "bond_order": 0.98, "charge": 0.41, "angle_from_the_leaving_atom": 79}, {"atoms": "Si2–Si3", "group": "SiH₃", "length_ang": 2.342, "bond_order": 0.97, "charge": 0.4, "angle_from_the_leaving_atom": 79}, {"atoms": "Si2–Si4", "group": "SiH₃", "length_ang": 2.339, "bond_order": 0.98, "charge": 0.41, "angle_from_the_leaving_atom": 79}, {"atoms": "Si2–O9", "group": "OH₂", "length_ang": 1.801, "bond_order": 0.52, "charge": -0.75, "hydrogen_bonds_accepted": 0, "angle_from_the_leaving_atom": 178}], "other_changing_bonds": [{"atoms": "O6–H20", "length_ang": 1.06, "bond_order": 0.6}, {"atoms": "O6–H26", "length_ang": 1.419, "bond_order": 0.26}, {"atoms": "O7–H20", "length_ang": 1.454, "bond_order": 0.26}, {"atoms": "O9–H26", "length_ang": 1.071, "bond_order": 0.58}], "other_imaginary_modes_counted_as_real_per_cm": ["17i"]}, "the products' complex"], "barrier_at_25_C_kJ_per_mol": {"ωB97M-V": 37.8, "PBE0-D3(BJ)": 38.8, "r²SCAN-D4": 37.8, "LC-ωPBE-D3(BJ)": 40.9, "ωB97M-V in C-PCM": 35.2}}, "net_reaction": {"about": "That bond's reaction with the neutral reagent, between separate molecules in the continuum with no explicit water, each at 1 mol/L but for water, which is pure. Against eight measured equilibria, ωB97M-V's net reactions are 28 kJ/mol (109%) too favourable for the four in which HF replaces a borate's OH, and 6 (47%) off on average for the rest.", "smiles": "O + [SiH3][Si]([SiH3])([SiH3])Br >> Br + O[Si]([SiH3])([SiH3])[SiH3]", "free_energy_at_25_C_kJ_per_mol": {"ωB97M-V": 26.5, "PBE0-D3(BJ)": 33.8, "r²SCAN-D4": 24.9, "LC-ωPBE-D3(BJ)": 29.1, "CCSD(T)": 30.1, "ωB97M-V in C-PCM": 20.0}, "energy_without_thermal_terms_by_ωB97M-V_kJ_per_mol": 43.5}, "starts_in_the_search": 10679, "doubts": ["Some of these results are doubtful; see the notes after them."], "series": ["Si–Br, with H or SiH₃ on the centre, in which what changes is the number of SiH₃ groups on the centre", "Si(SiH₃)₃–Br with each etchant"], "structures_ang": {"the separate cluster": ["Si 1.921 -0.595 1.038", "Si -0.146 0.277 0.353", "Si -1.798 -1.371 0.111", "Si 0.032 1.670 -1.526", "Br -0.856 1.632 2.076", "H 1.742 -1.371 2.292", "H 2.877 0.517 1.278", "H 2.455 -1.486 -0.024", "H -1.923 -2.139 1.376", "H -3.098 -0.729 -0.208", "H -1.415 -2.291 -0.992", "H 0.496 0.867 -2.688", "H -1.294 2.265 -1.833", "H 1.008 2.754 -1.251"], "the reactants' complex": ["Si 0.231 -0.407 3.289", "Si 1.753 -0.280 1.510", "Si 1.256 -1.635 -0.337", "Si 2.610 1.846 1.010", "Br 3.646 -1.454 2.298", "O -0.213 1.715 -2.149", "O -2.347 0.177 -2.507", "O -1.684 -2.111 -3.576", "O -0.337 1.165 0.686", "O -2.577 -0.105 0.022", "H -0.072 0.952 3.806", "H -1.032 -1.041 2.832", "H 0.788 -1.221 4.402", "H 1.118 -3.037 0.140", "H 2.396 -1.575 -1.289", "H 0.014 -1.246 -1.043", "H 1.838 2.897 1.720", "H 4.034 1.944 1.425", "H 2.529 2.095 -0.453", "H -0.117 1.636 -1.180", "H -1.034 1.165 -2.341", "H -3.125 0.586 -2.912", "H -0.887 -2.368 -3.091", "H -1.953 -1.218 -3.171", "H -0.602 1.927 1.222", "H -1.186 0.668 0.493", "H -2.517 -1.054 0.205", "H -2.533 -0.016 -1.010"], "held point 1": ["Si 1.846 2.281 -1.414", "Si 1.604 -0.055 -1.563", "Si 2.709 -1.206 0.156", "Si -0.580 -0.744 -2.069", "Br 2.786 -0.705 -3.452", "O -2.475 2.341 0.155", "O -3.534 -0.007 1.278", "O -1.149 -0.687 2.045", "O -0.016 1.392 1.008", "O -0.468 -2.976 0.988", "H 0.539 2.964 -1.579", "H 2.458 2.670 -0.119", "H 2.749 2.732 -2.507", "H 4.127 -0.756 0.163", "H 2.109 -0.928 1.483", "H 2.677 -2.666 -0.112", "H -1.036 0.032 -3.253", "H -1.514 -0.512 -0.945", "H -0.569 -2.186 -2.423", "H -2.959 1.550 0.486", "H -3.805 -0.664 0.620", "H -2.610 -0.313 1.597", "H -0.708 -2.093 1.429", "H -1.100 -0.718 3.011", "H 0.560 1.815 1.660", "H -0.415 0.573 1.474", "H -1.549 2.148 0.427", "H 0.323 -3.281 1.455"], "the products' complex": ["Si 2.004 0.421 -2.266", "Si -0.239 0.287 -1.561", "Si -0.577 1.893 0.129", "Si -1.648 0.787 -3.371", "Br -1.556 -1.775 3.408", "O -0.641 -1.253 -1.053", "O 0.672 -2.312 0.970", "O -3.067 -1.396 0.402", "O 2.591 -0.543 1.835", "O 0.929 0.379 3.833", "H 2.262 1.774 -2.829", "H 2.941 0.206 -1.129", "H 2.305 -0.592 -3.314", "H -0.318 3.247 -0.434", "H 0.344 1.686 1.277", "H -1.974 1.859 0.639", "H -1.360 2.165 -3.852", "H -3.078 0.715 -2.967", "H -1.432 -0.161 -4.497", "H -0.105 -1.656 -0.303", "H 0.020 -2.235 1.702", "H 1.404 -1.701 1.237", "H -2.277 -1.367 -0.179", "H -2.686 -1.478 1.301", "H 2.696 0.156 1.171", "H 2.041 -0.139 2.551", "H 0.597 1.252 3.570", "H 0.152 -0.218 3.728"], "held point 2": ["Si 0.318 1.461 -1.019", "Si 0.411 -0.436 -2.407", "Si 2.104 -1.970 -1.844", "Si -1.691 -1.438 -2.681", "Br 0.926 0.351 -4.524", "O 1.720 -0.088 2.361", "O 0.172 -1.711 0.698", "O -2.114 -0.462 1.733", "O -0.338 3.528 2.197", "O -0.490 1.064 3.059", "H -0.846 1.363 -0.108", "H 1.565 1.587 -0.224", "H 0.163 2.671 -1.868", "H 1.532 -3.313 -1.577", "H 2.870 -1.505 -0.662", "H 3.040 -2.083 -2.995", "H -1.596 -2.528 -3.688", "H -2.663 -0.423 -3.165", "H -2.175 -2.001 -1.396", "H 0.872 0.395 2.675", "H -0.694 -1.334 0.975", "H 0.817 -1.189 1.227", "H 2.206 0.569 1.841", "H -2.510 0.102 1.053", "H -0.417 2.574 2.536", "H -0.652 1.047 4.014", "H -1.015 3.603 1.509", "H -1.515 0.164 2.279"], "intermediate 1": ["Si -2.378 0.509 -2.335", "Si -1.259 0.947 -0.328", "Si -1.497 -0.652 1.366", "Si -1.141 3.177 0.368", "Br -4.048 1.411 0.484", "O 2.950 -1.585 0.129", "O 2.361 0.796 0.744", "O 0.447 0.698 -0.865", "O 2.172 -3.156 2.105", "O 1.228 -1.526 -1.727", "H -1.388 0.125 -3.385", "H -3.331 -0.620 -2.195", "H -3.101 1.708 -2.828", "H -2.547 -1.652 1.045", "H -0.214 -1.401 1.524", "H -1.800 -0.029 2.679", "H -2.013 4.051 -0.456", "H -1.505 3.324 1.799", "H 0.259 3.675 0.213", "H 1.968 -1.632 -0.995", "H 2.675 -0.184 0.544", "H 2.066 0.801 1.668", "H 3.864 -1.719 -0.159", "H 1.213 0.834 -0.152", "H 2.488 -2.567 1.350", "H 0.691 -0.232 -1.292", "H 1.259 -2.872 2.264", "H 0.583 -2.230 -1.563"], "saddle 1": ["Si 0.245 -0.320 3.366", "Si 1.023 0.179 1.217", "Si 1.374 -1.650 -0.202", "Si 2.542 1.945 1.017", "Br 3.438 -1.020 2.420", "O -0.541 1.778 -1.818", "O -2.477 0.251 -2.274", "O -1.572 -1.878 -3.551", "O -0.447 0.954 0.521", "O -2.601 -0.327 0.205", "H 0.996 0.428 4.405", "H -1.189 0.082 3.481", "H 0.317 -1.774 3.654", "H 0.311 -1.672 -1.253", "H 1.291 -2.943 0.524", "H 2.678 -1.567 -0.908", "H 3.017 2.410 2.344", "H 3.708 1.575 0.177", "H 1.873 3.106 0.357", "H -1.363 1.169 -2.093", "H 0.214 1.473 -2.343", "H -3.257 0.674 -2.660", "H -0.810 -2.142 -3.013", "H -1.937 -1.064 -3.082", "H -1.326 0.395 0.499", "H -0.397 1.355 -0.471", "H -2.473 -1.284 0.293", "H -2.635 -0.135 -0.815"]}, "notes_on_the_results": {"doubts": ["The highest point of the climb is held point 1, and no saddle, so the barrier is only a rough one."]}, "run_times": ["search by a learned potential (OrbMol-v2) plus a model of solvation (28 atoms): 733 s on 32 vCPUs (AMD EPYC).", "convergence of saddles, with the descents to their ends, by B3LYP-D4 in C-PCM water, in PySCF, 3 runs (28 atoms): 279 to 597 s each on 16 vCPUs (AMD EPYC, Intel Xeon).", "relaxation of the lowest candidates by B3LYP-D4 in C-PCM water, in PySCF, 3 runs (28 atoms): 192 to 557 s each on 16 vCPUs (AMD EPYC, Intel Xeon).", "vibrations by B3LYP-D4 in C-PCM water, in PySCF, 6 runs (28 atoms): 547 to 981 s each on 32 vCPUs (AMD EPYC, Intel Xeon).", "search by a learned potential (OrbMol-v2) plus a model of solvation, 3 runs (14 to 15 atoms): 21 to 384 s each on 16 vCPUs (AMD EPYC).", "relaxation of the lowest candidates by B3LYP-D4 in C-PCM water, in PySCF (14 atoms): 30 s on 8 vCPUs (Intel Xeon).", "vibrations by B3LYP-D4 in C-PCM water, in PySCF, 2 runs (14 to 15 atoms): 125 to 174 s each on 16 vCPUs (AMD EPYC, Intel Xeon).", "search by a learned potential (OrbMol-v2) plus a model of solvation, with no result as it stopped with an error: 64 s on 16 vCPUs (AMD EPYC).", "relaxation of the lowest candidates by B3LYP-D4 in C-PCM water, in PySCF, 4 runs (2 to 15 atoms): 16 to 130 s each on 4 vCPUs (AMD EPYC).", "vibrations by B3LYP-D4 in C-PCM water, in PySCF, 3 runs (2 to 14 atoms): 7 to 258 s each on 4 vCPUs (AMD EPYC, Intel Xeon).", "search by a learned potential (OrbMol-v2) plus a model of solvation, 2 runs (2 to 3 atoms): 10 to 18 s each on 4 vCPUs (AMD EPYC).", "def2-TZVPD single points in PySCF, in four functionals in SMD water, and in ωB97M-V also in C-PCM and a vacuum, 11 runs (2 to 28 atoms): 16 to 1,212 s each on 4 vCPUs (AMD EPYC, Intel Xeon)."]}